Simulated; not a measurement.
{"material": "amorphous Hf₀.₈Ga₀.₂O₁.₉ on 4H-SiC", "family": "amorphous insulators on GaN and silicon carbide", "design": {"channel": "4H-SiC", "host": "Hf", "guest": "Ga", "share": 0.2, "nitrogen": 0}, "what": "one periodic stack of amorphous Hf₀.₈Ga₀.₂O₁.₉ and 4H-SiC(0001), with two interfaces", "formula": "Ga6Hf24C120H24O69Si120", "method": "Quenched from the melt with the learned potential PET-MAD, and partly relaxed in r²SCAN with the channel's inner planes held. The barriers use this stack's line-up, HSE06 edges for the channel, and dielectric-dependent PBE0 edges for the vibrating glass. The channel is two mirrored halves, whose backs are capped with hydrogen and face each other across a gap.", "check_against_measurements": {"summary": "Barriers for holes were compared with 18 photoemission values from three groups, mostly of simple oxides on GaN. A change of insulator within one group's values was 0.63 eV off, against 1.03 eV for predicting no change, but among the metal oxides alone it was hardly better than predicting no change. Barriers for electrons failed the same check (1.6 eV off, no better than no change), and oxynitrides, the interface's own dipole and the other properties are unchecked.", "properties": {"barrier for holes": {"bar": "missed, with an error in a change of 0.63 eV, where 0.5 was allowed and predicting no change gives 1.03", "least_change_taken_as_resolved": "0.65 eV"}}, "failed": {"barrier for electrons": "an error in a change of 1.63 eV, against a bar of 0.50 and 1.60 for predicting no change"}}, "known_limit": "Against 12 measured cases on GaN and SiC, ten of this method's conduction edges were within about 0.8 eV, as often high as low. MgO's was about 3 eV too low, and that of an oxide of Al and Ti 1.5 eV too high. So a change in the barrier for electrons between insulators was no better than predicting none.", "caveats": ["By our own rule, a cell is partly crystallised if its cations' strongest Bragg peak is over half a perfect crystal's. Glassy ones have 0.15 to 0.4 of it, and some lie between.", "The hybrid's gaps of these glasses can miss those of real films by about 2 eV either way. Silica's is 9.9 eV against a measured 8.9 (Afanas'ev and Stesmans, 2000), and MgO's barriers on GaN are 2.3 eV for holes and 0.1 for electrons, against a measured 1.2 and 2.8 (Supardan and colleagues, 2019)."], "against_photoemission": "This very pair wasn't compared. In the check's HfO₂ on 4H-SiC, the insulator's conduction edge over the channel's valence edge is 0.23 eV above one group's measured value, and the barrier for holes is 0.57 eV above one group's measured value. This design may miss by another amount.", "quench_ps": 13.8, "partly_crystallised": false, "strongest_bragg_peak_of_the_cations": 0.412, "barriers_ev": {"electrons": 0.378, "holes": 2.206}, "r2scan_gap_at_one_k_point_ev": 3.029, "largest_force_left_ev_angstrom": 0.035, "structure_from_learned_potential": {"lattice_angstrom": [[9.228, 5.328, 0.0], [-9.228, 5.328, 0.0], [0.0, 0.0, 43.587]], "sites_fractional": [["Si", 0.0027, 0.5037, 0.6288], ["Si", 0.1669, 0.8354, 0.6268], ["Si", 0.0, 0.0023, 0.6289], ["Si", 0.1664, 0.3332, 0.6285], ["Si", 0.3313, 0.6675, 0.6305], ["Si", 0.3294, 0.163, 0.6301], ["Si", 0.4943, 0.5002, 0.628], ["Si", 0.671, 0.836, 0.6303], ["Si", 0.5017, 0.0014, 0.6304], ["Si", 0.6672, 0.3408, 0.6283], ["Si", 0.8358, 0.6704, 0.6272], ["Si", 0.8326, 0.1708, 0.6304], ["C", 0.1677, 0.6685, 0.6142], ["C", 0.3363, 0.0025, 0.6146], ["C", 0.1672, 0.1667, 0.6144], ["C", 0.3311, 0.5023, 0.6143], ["C", 0.5012, 0.8339, 0.6163], ["C", 0.4962, 0.3327, 0.6152], ["C", 0.6648, 0.6667, 0.6145], ["C", 0.8336, 0.0044, 0.6151], ["C", 0.6664, 0.1706, 0.6155], ["C", 0.8357, 0.5028, 0.6136], ["C", 0.0005, 0.8369, 0.6135], ["C", 0.9998, 0.3345, 0.615], ["Si", 0.1669, 0.6666, 0.571], ["Si", 0.3344, 0.001, 0.5712], ["Si", 0.1668, 0.1664, 0.5711], ["Si", 0.3329, 0.5008, 0.571], ["Si", 0.5001, 0.8333, 0.572], ["Si", 0.4989, 0.3327, 0.5712], ["Si", 0.6659, 0.6668, 0.5711], ["Si", 0.8332, 0.0011, 0.5715], ["Si", 0.6666, 0.1671, 0.5716], ["Si", 0.8339, 0.5003, 0.5707], ["Si", 1.0, 0.8341, 0.5706], ["Si", 0.9996, 0.3331, 0.5714], ["C", 0.1667, 0.5, 0.5566], ["C", 0.3333, 0.8333, 0.5566], ["C", 0.1667, 1.0, 0.5566], ["C", 0.3333, 0.3333, 0.5566], ["C", 0.5, 0.6667, 0.5566], ["C", 0.5, 0.1667, 0.5566], ["C", 0.6667, 0.5, 0.5566], ["C", 0.8333, 0.8333, 0.5566], ["C", 0.6667, 1.0, 0.5566], ["C", 0.8333, 0.3333, 0.5566], ["C", 0.0, 0.6667, 0.5566], ["C", 0.0, 0.1667, 0.5566], ["Si", 0.1667, 0.5, 0.5132], ["Si", 0.3333, 0.8333, 0.5132], ["Si", 0.1667, 1.0, 0.5132], ["Si", 0.3333, 0.3333, 0.5132], ["Si", 0.5, 0.6667, 0.5132], ["Si", 0.5, 0.1667, 0.5132], ["Si", 0.6667, 0.5, 0.5132], ["Si", 0.8333, 0.8333, 0.5132], ["Si", 0.6667, 1.0, 0.5132], ["Si", 0.8333, 0.3333, 0.5132], ["Si", 0.0, 0.6667, 0.5132], ["Si", 0.0, 0.1667, 0.5132], ["C", 0.1667, 0.6667, 0.4987], ["C", 0.3333, 0.0, 0.4987], ["C", 0.1667, 0.1667, 0.4987], ["C", 0.3333, 0.5, 0.4987], ["C", 0.5, 0.8333, 0.4987], ["C", 0.5, 0.3333, 0.4987], ["C", 0.6667, 0.6667, 0.4987], ["C", 0.8333, 0.0, 0.4987], ["C", 0.6667, 0.1667, 0.4987], ["C", 0.8333, 0.5, 0.4987], ["C", 0.0, 0.8333, 0.4987], ["C", 0.0, 0.3333, 0.4987], ["Si", 0.1667, 0.6667, 0.4554], ["Si", 0.3333, 0.0, 0.4554], ["Si", 0.1667, 0.1667, 0.4554], ["Si", 0.3333, 0.5, 0.4554], ["Si", 0.5, 0.8333, 0.4554], ["Si", 0.5, 0.3333, 0.4554], ["Si", 0.6667, 0.6667, 0.4554], ["Si", 0.8333, 0.0, 0.4554], ["Si", 0.6667, 0.1667, 0.4554], ["Si", 0.8333, 0.5, 0.4554], ["Si", 0.0, 0.8333, 0.4554], ["Si", 0.0, 0.3333, 0.4554], ["C", 1.0, 0.5, 0.4411], ["C", 0.1667, 0.8333, 0.4411], ["C", 0.0, 0.0, 0.4411], ["C", 0.1667, 0.3333, 0.4411], ["C", 0.3333, 0.6667, 0.4411], ["C", 0.3333, 0.1667, 0.4411], ["C", 0.5, 0.5, 0.4411], ["C", 0.6667, 0.8333, 0.4411], ["C", 0.5, 1.0, 0.4411], ["C", 0.6667, 0.3333, 0.4411], ["C", 0.8333, 0.6667, 0.4411], ["C", 0.8333, 0.1667, 0.4411], ["Si", 1.0, 0.5, 0.3977], ["Si", 0.1667, 0.8333, 0.3977], ["Si", 0.0, 0.0, 0.3977], ["Si", 0.1667, 0.3333, 0.3977], ["Si", 0.3333, 0.6667, 0.3977], ["Si", 0.3333, 0.1667, 0.3977], ["Si", 0.5, 0.5, 0.3977], ["Si", 0.6667, 0.8333, 0.3977], ["Si", 0.5, 1.0, 0.3977], ["Si", 0.6667, 0.3333, 0.3977], ["Si", 0.8333, 0.6667, 0.3977], ["Si", 0.8333, 0.1667, 0.3977], ["C", 0.1667, 0.6667, 0.3832], ["C", 0.3333, 0.0, 0.3832], ["C", 0.1667, 0.1667, 0.3832], ["C", 0.3333, 0.5, 0.3832], ["C", 0.5, 0.8333, 0.3832], ["C", 0.5, 0.3333, 0.3832], ["C", 0.6667, 0.6667, 0.3832], ["C", 0.8333, 0.0, 0.3832], ["C", 0.6667, 0.1667, 0.3832], ["C", 0.8333, 0.5, 0.3832], ["C", 0.0, 0.8333, 0.3832], ["C", 0.0, 0.3333, 0.3832], ["H", 0.1667, 0.6667, 0.3586], ["H", 0.3333, 0.0, 0.3586], ["H", 0.1667, 0.1667, 0.3586], ["H", 0.3333, 0.5, 0.3586], ["H", 0.5, 0.8333, 0.3586], ["H", 0.5, 0.3333, 0.3586], ["H", 0.6667, 0.6667, 0.3586], ["H", 0.8333, 0.0, 0.3586], ["H", 0.6667, 0.1667, 0.3586], ["H", 0.8333, 0.5, 0.3586], ["H", 0.0, 0.8333, 0.3586], ["H", 0.0, 0.3333, 0.3586], ["Si", 0.9986, 0.5007, 0.9983], ["Si", 0.1678, 0.8343, 0.9991], ["Si", 0.0006, 0.0004, 0.0002], ["Si", 0.1673, 0.3356, 0.9994], ["Si", 0.3389, 0.6708, 0.9992], ["Si", 0.3311, 0.1679, 0.0013], ["Si", 0.5002, 0.5028, 0.0003], ["Si", 0.6718, 0.8372, 0.0015], ["Si", 0.5032, 0.006, 0.9997], ["Si", 0.6691, 0.3346, 0.9999], ["Si", 0.831, 0.6655, 0.9994], ["Si", 0.8396, 0.1697, 0.9991], ["C", 0.1692, 0.668, 0.0127], ["C", 0.3337, 0.0014, 0.0143], ["C", 0.166, 0.1681, 0.0148], ["C", 0.3343, 0.5026, 0.0141], ["C", 0.5027, 0.8381, 0.0141], ["C", 0.5009, 0.335, 0.0138], ["C", 0.6666, 0.6672, 0.0149], ["C", 0.8371, 0.003, 0.0149], ["C", 0.6703, 0.169, 0.0137], ["C", 0.8334, 0.5006, 0.0144], ["C", 0.0007, 0.8331, 0.0135], ["C", 0.0026, 0.3371, 0.014], ["Si", 0.167, 0.6666, 0.057], ["Si", 0.3332, 0.9999, 0.0577], ["Si", 0.1661, 0.1668, 0.0579], ["Si", 0.3332, 0.5006, 0.0576], ["Si", 0.5002, 0.8343, 0.0576], ["Si", 0.5005, 0.3339, 0.0577], ["Si", 0.6666, 0.6663, 0.0579], ["Si", 0.8343, 0.0009, 0.0579], ["Si", 0.6676, 0.1671, 0.0574], ["Si", 0.8333, 0.4998, 0.0575], ["Si", 0.0001, 0.8331, 0.0574], ["Si", 0.0004, 0.3342, 0.0573], ["C", 0.1667, 0.5, 0.0721], ["C", 0.3333, 0.8333, 0.0721], ["C", 0.1667, 1.0, 0.0721], ["C", 0.3333, 0.3333, 0.0721], ["C", 0.5, 0.6667, 0.0721], ["C", 0.5, 0.1667, 0.0721], ["C", 0.6667, 0.5, 0.0721], ["C", 0.8333, 0.8333, 0.0721], ["C", 0.6667, 1.0, 0.0721], ["C", 0.8333, 0.3333, 0.0721], ["C", 0.0, 0.6667, 0.0721], ["C", 0.0, 0.1667, 0.0721], ["Si", 0.1667, 0.5, 0.1155], ["Si", 0.3333, 0.8333, 0.1155], ["Si", 0.1667, 1.0, 0.1155], ["Si", 0.3333, 0.3333, 0.1155], ["Si", 0.5, 0.6667, 0.1155], ["Si", 0.5, 0.1667, 0.1155], ["Si", 0.6667, 0.5, 0.1155], ["Si", 0.8333, 0.8333, 0.1155], ["Si", 0.6667, 1.0, 0.1155], ["Si", 0.8333, 0.3333, 0.1155], ["Si", 0.0, 0.6667, 0.1155], ["Si", 0.0, 0.1667, 0.1155], ["C", 0.1667, 0.6667, 0.13], ["C", 0.3333, 0.0, 0.13], ["C", 0.1667, 0.1667, 0.13], ["C", 0.3333, 0.5, 0.13], ["C", 0.5, 0.8333, 0.13], ["C", 0.5, 0.3333, 0.13], ["C", 0.6667, 0.6667, 0.13], ["C", 0.8333, 0.0, 0.13], ["C", 0.6667, 0.1667, 0.13], ["C", 0.8333, 0.5, 0.13], ["C", 0.0, 0.8333, 0.13], ["C", 0.0, 0.3333, 0.13], ["Si", 0.1667, 0.6667, 0.1733], ["Si", 0.3333, 0.0, 0.1733], ["Si", 0.1667, 0.1667, 0.1733], ["Si", 0.3333, 0.5, 0.1733], ["Si", 0.5, 0.8333, 0.1733], ["Si", 0.5, 0.3333, 0.1733], ["Si", 0.6667, 0.6667, 0.1733], ["Si", 0.8333, 0.0, 0.1733], ["Si", 0.6667, 0.1667, 0.1733], ["Si", 0.8333, 0.5, 0.1733], ["Si", 0.0, 0.8333, 0.1733], ["Si", 0.0, 0.3333, 0.1733], ["C", 1.0, 0.5, 0.1876], ["C", 0.1667, 0.8333, 0.1876], ["C", 0.0, 0.0, 0.1876], ["C", 0.1667, 0.3333, 0.1876], ["C", 0.3333, 0.6667, 0.1876], ["C", 0.3333, 0.1667, 0.1876], ["C", 0.5, 0.5, 0.1876], ["C", 0.6667, 0.8333, 0.1876], ["C", 0.5, 1.0, 0.1876], ["C", 0.6667, 0.3333, 0.1876], ["C", 0.8333, 0.6667, 0.1876], ["C", 0.8333, 0.1667, 0.1876], ["Si", 1.0, 0.5, 0.2311], ["Si", 0.1667, 0.8333, 0.2311], ["Si", 0.0, 0.0, 0.2311], ["Si", 0.1667, 0.3333, 0.2311], ["Si", 0.3333, 0.6667, 0.2311], ["Si", 0.3333, 0.1667, 0.2311], ["Si", 0.5, 0.5, 0.2311], ["Si", 0.6667, 0.8333, 0.2311], ["Si", 0.5, 1.0, 0.2311], ["Si", 0.6667, 0.3333, 0.2311], ["Si", 0.8333, 0.6667, 0.2311], ["Si", 0.8333, 0.1667, 0.2311], ["C", 0.1667, 0.6667, 0.2455], ["C", 0.3333, 0.0, 0.2455], ["C", 0.1667, 0.1667, 0.2455], ["C", 0.3333, 0.5, 0.2455], ["C", 0.5, 0.8333, 0.2455], ["C", 0.5, 0.3333, 0.2455], ["C", 0.6667, 0.6667, 0.2455], ["C", 0.8333, 0.0, 0.2455], ["C", 0.6667, 0.1667, 0.2455], ["C", 0.8333, 0.5, 0.2455], ["C", 0.0, 0.8333, 0.2455], ["C", 0.0, 0.3333, 0.2455], ["H", 0.1667, 0.6667, 0.2701], ["H", 0.3333, 0.0, 0.2701], ["H", 0.1667, 0.1667, 0.2701], ["H", 0.3333, 0.5, 0.2701], ["H", 0.5, 0.8333, 0.2701], ["H", 0.5, 0.3333, 0.2701], ["H", 0.6667, 0.6667, 0.2701], ["H", 0.8333, 0.0, 0.2701], ["H", 0.6667, 0.1667, 0.2701], ["H", 0.8333, 0.5, 0.2701], ["H", 0.0, 0.8333, 0.2701], ["H", 0.0, 0.3333, 0.2701], ["O", 0.9943, 0.4262, 0.7237], ["Hf", 0.1417, 0.9798, 0.929], ["O", 0.3173, 0.6582, 0.6681], ["O", 0.5271, 0.8503, 0.9123], ["O", 0.6779, 0.8321, 0.9644], ["O", 0.4917, 0.0997, 0.7811], ["O", 0.6606, 0.209, 0.7215], ["O", 0.8289, 0.8766, 0.8503], ["O", 0.3622, 0.6872, 0.9609], ["O", 0.123, 0.7322, 0.7186], ["O", 0.2341, 0.7166, 0.8962], ["O", 0.9836, 0.5018, 0.9611], ["Hf", 0.3304, 0.3425, 0.9302], ["O", 0.3394, 0.0115, 0.9161], ["O", 0.5566, 0.3675, 0.7776], ["O", 0.1725, 0.3298, 0.9621], ["O", 0.3887, 0.4599, 0.8296], ["O", 0.3489, 0.7186, 0.7381], ["Hf", 0.1775, 0.3807, 0.8187], ["Hf", 0.2046, 0.5942, 0.7069], ["O", 0.5079, 0.3905, 0.7172], ["Hf", 0.5504, 0.6934, 0.9345], ["O", 0.0351, 0.2159, 0.8401], ["Hf", 0.3099, 0.324, 0.697], ["Hf", 0.9754, 0.5253, 0.8126], ["O", 0.9904, 0.6936, 0.8415], ["Hf", 0.0297, 0.2986, 0.7514], ["O", 0.1436, 0.1659, 0.9155], ["O", 0.8235, 0.5376, 0.9022], ["Ga", 0.5047, 0.5816, 0.8664], ["Hf", 0.9021, 0.0328, 0.8194], ["O", 0.0789, 0.4458, 0.7867], ["Hf", 0.8541, 0.9347, 0.7005], ["O", 0.1777, 0.3316, 0.6655], ["O", 0.4003, 0.9908, 0.7252], ["O", 0.3008, 0.9248, 0.8471], ["O", 0.6598, 0.5725, 0.8466], ["O", 0.0038, 0.5014, 0.6666], ["O", 0.6787, 0.3697, 0.6661], ["O", 0.1938, 0.9257, 0.7713], ["O", 0.8413, 0.0531, 0.9046], ["O", 0.9893, 0.1203, 0.7279], ["O", 0.8043, 0.5096, 0.7175], ["Hf", 0.9386, 0.6941, 0.7385], ["O", 0.4972, 0.0181, 0.9617], ["O", 0.0053, 0.0019, 0.9621], ["Hf", 0.2952, 0.7339, 0.8538], ["O", 0.6811, 0.9402, 0.7237], ["Ga", 0.4909, 0.1767, 0.9401], ["Hf", 0.1453, 0.8717, 0.8183], ["O", 0.4828, 0.4899, 0.6664], ["O", 0.1708, 0.8436, 0.6637], ["O", 0.8246, 0.1828, 0.6686], ["O", 0.7642, 0.7306, 0.7214], ["O", 0.6673, 0.3319, 0.9613], ["O", 0.3144, 0.1524, 0.6691], ["O", 0.4777, 0.304, 0.9143], ["O", 0.2766, 0.1546, 0.7298], ["Hf", 0.0954, 0.0478, 0.7625], ["O", 0.0288, 0.9084, 0.7225], ["O", 0.0119, 0.8537, 0.8986], ["O", 0.5665, 0.916, 0.7834], ["O", 0.3283, 0.1703, 0.9632], ["O", 0.4873, 0.7427, 0.8546], ["O", 0.8723, 0.9286, 0.7756], ["Hf", 0.8497, 0.6946, 0.8761], ["O", 0.2306, 0.4218, 0.724], ["O", 0.6772, 0.722, 0.897], ["O", 0.694, 0.8431, 0.6674], ["Ga", 0.576, 0.0157, 0.7056], ["O", 0.8527, 0.1703, 0.9622], ["Hf", 0.4956, 0.2236, 0.7444], ["Hf", 0.5707, 0.5176, 0.8041], ["O", 0.4881, 0.5068, 0.9619], ["O", 0.9997, 0.0017, 0.6664], ["Ga", 0.6757, 0.8521, 0.7626], ["Hf", 0.3427, 0.8333, 0.931], ["Hf", 0.8313, 0.3526, 0.6928], ["O", 0.0872, 0.0204, 0.8116], ["O", 0.8183, 0.6529, 0.9623], ["Hf", 0.6709, 0.5563, 0.6928], ["O", 0.6017, 0.6704, 0.7779], ["O", 0.499, 0.0014, 0.6679], ["O", 0.7861, 0.3512, 0.8159], ["O", 0.1765, 0.8418, 0.9608], ["Ga", 0.9657, 0.1331, 0.9367], ["Hf", 0.6794, 0.1407, 0.8032], ["Hf", 0.22, 0.9576, 0.7004], ["O", 0.9363, 0.6409, 0.7814], ["Ga", 0.8317, 0.5067, 0.9423], ["O", 0.8536, 0.1651, 0.7824], ["Hf", 0.6958, 0.92, 0.8779], ["Hf", 0.3657, 0.8658, 0.7678], ["O", 0.2343, 0.7433, 0.8034], ["O", 0.1407, 0.5257, 0.8425], ["O", 0.8342, 0.6732, 0.6643], ["O", 0.7179, 0.046, 0.839], ["O", 0.1604, 0.2537, 0.7791], ["O", 0.3987, 0.5179, 0.9027]]}, "structure_after_r2scan": {"lattice_angstrom": [[9.228, 5.328, 0.0], [-9.228, 5.328, 0.0], [0.0, 0.0, 43.587]], "sites_fractional": [["Si", 0.0019, 0.5007, 0.6287], ["Si", 0.1656, 0.8322, 0.6266], ["Si", 0.9994, 1.0, 0.6285], ["Si", 0.1668, 0.3314, 0.6286], ["Si", 0.3308, 0.6649, 0.6303], ["Si", 0.3284, 0.1598, 0.6298], ["Si", 0.4943, 0.4976, 0.6282], ["Si", 0.6699, 0.8337, 0.63], ["Si", 0.5006, 0.9987, 0.6302], ["Si", 0.6669, 0.3378, 0.6282], ["Si", 0.8347, 0.6682, 0.6275], ["Si", 0.8319, 0.1671, 0.6298], ["C", 0.1669, 0.6658, 0.6142], ["C", 0.3351, 0.9994, 0.6145], ["C", 0.1666, 0.165, 0.6144], ["C", 0.3314, 0.5002, 0.6144], ["C", 0.5004, 0.8319, 0.6162], ["C", 0.496, 0.3303, 0.6153], ["C", 0.6641, 0.6645, 0.6147], ["C", 0.833, 0.0015, 0.6148], ["C", 0.6656, 0.168, 0.6154], ["C", 0.8351, 0.5011, 0.6139], ["C", 0.9996, 0.8343, 0.6135], ["C", 0.9998, 0.3321, 0.615], ["Si", 0.1667, 0.666, 0.571], ["Si", 0.3342, 0.0005, 0.5711], ["Si", 0.1667, 0.1662, 0.5711], ["Si", 0.3331, 0.5004, 0.5711], ["Si", 0.5, 0.8328, 0.5719], ["Si", 0.4988, 0.3322, 0.5713], ["Si", 0.6657, 0.6663, 0.5712], ["Si", 0.8332, 0.0006, 0.5713], ["Si", 0.6664, 0.1667, 0.5715], ["Si", 0.834, 0.5002, 0.5708], ["Si", 0.9997, 0.8335, 0.5706], ["Si", 0.9998, 0.3327, 0.5714], ["C", 0.1667, 0.5, 0.5566], ["C", 0.3333, 0.8333, 0.5566], ["C", 0.1667, 1.0, 0.5566], ["C", 0.3333, 0.3333, 0.5566], ["C", 0.5, 0.6667, 0.5566], ["C", 0.5, 0.1667, 0.5566], ["C", 0.6667, 0.5, 0.5566], ["C", 0.8333, 0.8333, 0.5566], ["C", 0.6667, 1.0, 0.5566], ["C", 0.8333, 0.3333, 0.5566], ["C", 0.0, 0.6667, 0.5566], ["C", 0.0, 0.1667, 0.5566], ["Si", 0.1667, 0.5, 0.5132], ["Si", 0.3333, 0.8333, 0.5132], ["Si", 0.1667, 1.0, 0.5132], ["Si", 0.3333, 0.3333, 0.5132], ["Si", 0.5, 0.6667, 0.5132], ["Si", 0.5, 0.1667, 0.5132], ["Si", 0.6667, 0.5, 0.5132], ["Si", 0.8333, 0.8333, 0.5132], ["Si", 0.6667, 1.0, 0.5132], ["Si", 0.8333, 0.3333, 0.5132], ["Si", 0.0, 0.6667, 0.5132], ["Si", 0.0, 0.1667, 0.5132], ["C", 0.1667, 0.6667, 0.4987], ["C", 0.3333, 0.0, 0.4987], ["C", 0.1667, 0.1667, 0.4987], ["C", 0.3333, 0.5, 0.4987], ["C", 0.5, 0.8333, 0.4987], ["C", 0.5, 0.3333, 0.4987], ["C", 0.6667, 0.6667, 0.4987], ["C", 0.8333, 0.0, 0.4987], ["C", 0.6667, 0.1667, 0.4987], ["C", 0.8333, 0.5, 0.4987], ["C", 0.0, 0.8333, 0.4987], ["C", 0.0, 0.3333, 0.4987], ["Si", 0.1667, 0.6667, 0.4554], ["Si", 0.3333, 0.0, 0.4554], ["Si", 0.1667, 0.1667, 0.4554], ["Si", 0.3333, 0.5, 0.4554], ["Si", 0.5, 0.8333, 0.4554], ["Si", 0.5, 0.3333, 0.4554], ["Si", 0.6667, 0.6667, 0.4554], ["Si", 0.8333, 0.0, 0.4554], ["Si", 0.6667, 0.1667, 0.4554], ["Si", 0.8333, 0.5, 0.4554], ["Si", 0.0, 0.8333, 0.4554], ["Si", 0.0, 0.3333, 0.4554], ["C", 1.0, 0.5, 0.4411], ["C", 0.1667, 0.8333, 0.4411], ["C", 0.0, 0.0, 0.4411], ["C", 0.1667, 0.3333, 0.4411], ["C", 0.3333, 0.6667, 0.4411], ["C", 0.3333, 0.1667, 0.4411], ["C", 0.5, 0.5, 0.4411], ["C", 0.6667, 0.8333, 0.4411], ["C", 0.5, 1.0, 0.4411], ["C", 0.6667, 0.3333, 0.4411], ["C", 0.8333, 0.6667, 0.4411], ["C", 0.8333, 0.1667, 0.4411], ["Si", 1.0, 0.5, 0.3977], ["Si", 0.1667, 0.8333, 0.3977], ["Si", 0.0, 0.0, 0.3977], ["Si", 0.1667, 0.3333, 0.3977], ["Si", 0.3333, 0.6667, 0.3977], ["Si", 0.3333, 0.1667, 0.3977], ["Si", 0.5, 0.5, 0.3977], ["Si", 0.6667, 0.8333, 0.3977], ["Si", 0.5, 1.0, 0.3977], ["Si", 0.6667, 0.3333, 0.3977], ["Si", 0.8333, 0.6667, 0.3977], ["Si", 0.8333, 0.1667, 0.3977], ["C", 0.1667, 0.6667, 0.3832], ["C", 0.3333, 0.0, 0.3832], ["C", 0.1667, 0.1667, 0.3832], ["C", 0.3333, 0.5, 0.3832], ["C", 0.5, 0.8333, 0.3832], ["C", 0.5, 0.3333, 0.3832], ["C", 0.6667, 0.6667, 0.3832], ["C", 0.8333, 0.0, 0.3832], ["C", 0.6667, 0.1667, 0.3832], ["C", 0.8333, 0.5, 0.3832], ["C", 0.0, 0.8333, 0.3832], ["C", 0.0, 0.3333, 0.3832], ["H", 0.1667, 0.6667, 0.3586], ["H", 0.3333, 0.0, 0.3586], ["H", 0.1667, 0.1667, 0.3586], ["H", 0.3333, 0.5, 0.3586], ["H", 0.5, 0.8333, 0.3586], ["H", 0.5, 0.3333, 0.3586], ["H", 0.6667, 0.6667, 0.3586], ["H", 0.8333, 0.0, 0.3586], ["H", 0.6667, 0.1667, 0.3586], ["H", 0.8333, 0.5, 0.3586], ["H", 0.0, 0.8333, 0.3586], ["H", 0.0, 0.3333, 0.3586], ["Si", 0.9973, 0.4988, 0.9984], ["Si", 0.1666, 0.8325, 0.9992], ["Si", 0.9993, 0.9983, 0.0004], ["Si", 0.1653, 0.333, 0.9993], ["Si", 0.3373, 0.6687, 0.9993], ["Si", 0.3299, 0.1661, 0.0014], ["Si", 0.4985, 0.5006, 0.0003], ["Si", 0.6703, 0.8351, 0.0014], ["Si", 0.5018, 0.004, 0.9998], ["Si", 0.6675, 0.3324, 0.0], ["Si", 0.8295, 0.6634, 0.9994], ["Si", 0.838, 0.1678, 0.999], ["C", 0.1679, 0.6663, 0.0127], ["C", 0.3327, 0.9998, 0.0143], ["C", 0.1647, 0.1663, 0.0148], ["C", 0.3325, 0.5005, 0.014], ["C", 0.5017, 0.8363, 0.0139], ["C", 0.4998, 0.3334, 0.0138], ["C", 0.6653, 0.6655, 0.0148], ["C", 0.8355, 0.001, 0.0148], ["C", 0.6692, 0.1672, 0.0137], ["C", 0.8322, 0.4989, 0.0145], ["C", 0.9993, 0.8312, 0.0134], ["C", 0.0013, 0.3354, 0.0139], ["Si", 0.1668, 0.6663, 0.057], ["Si", 0.3329, 0.9996, 0.0577], ["Si", 0.1659, 0.1665, 0.0579], ["Si", 0.3328, 0.5002, 0.0575], ["Si", 0.5001, 0.834, 0.0576], ["Si", 0.5003, 0.3337, 0.0577], ["Si", 0.6663, 0.666, 0.0579], ["Si", 0.834, 0.0005, 0.0578], ["Si", 0.6675, 0.1668, 0.0574], ["Si", 0.833, 0.4994, 0.0575], ["Si", 0.9998, 0.8327, 0.0573], ["Si", 0.0002, 0.3339, 0.0572], ["C", 0.1667, 0.5, 0.0721], ["C", 0.3333, 0.8333, 0.0721], ["C", 0.1667, 1.0, 0.0721], ["C", 0.3333, 0.3333, 0.0721], ["C", 0.5, 0.6667, 0.0721], ["C", 0.5, 0.1667, 0.0721], ["C", 0.6667, 0.5, 0.0721], ["C", 0.8333, 0.8333, 0.0721], ["C", 0.6667, 1.0, 0.0721], ["C", 0.8333, 0.3333, 0.0721], ["C", 0.0, 0.6667, 0.0721], ["C", 0.0, 0.1667, 0.0721], ["Si", 0.1667, 0.5, 0.1155], ["Si", 0.3333, 0.8333, 0.1155], ["Si", 0.1667, 1.0, 0.1155], ["Si", 0.3333, 0.3333, 0.1155], ["Si", 0.5, 0.6667, 0.1155], ["Si", 0.5, 0.1667, 0.1155], ["Si", 0.6667, 0.5, 0.1155], ["Si", 0.8333, 0.8333, 0.1155], ["Si", 0.6667, 1.0, 0.1155], ["Si", 0.8333, 0.3333, 0.1155], ["Si", 0.0, 0.6667, 0.1155], ["Si", 0.0, 0.1667, 0.1155], ["C", 0.1667, 0.6667, 0.13], ["C", 0.3333, 0.0, 0.13], ["C", 0.1667, 0.1667, 0.13], ["C", 0.3333, 0.5, 0.13], ["C", 0.5, 0.8333, 0.13], ["C", 0.5, 0.3333, 0.13], ["C", 0.6667, 0.6667, 0.13], ["C", 0.8333, 0.0, 0.13], ["C", 0.6667, 0.1667, 0.13], ["C", 0.8333, 0.5, 0.13], ["C", 0.0, 0.8333, 0.13], ["C", 0.0, 0.3333, 0.13], ["Si", 0.1667, 0.6667, 0.1733], ["Si", 0.3333, 0.0, 0.1733], ["Si", 0.1667, 0.1667, 0.1733], ["Si", 0.3333, 0.5, 0.1733], ["Si", 0.5, 0.8333, 0.1733], ["Si", 0.5, 0.3333, 0.1733], ["Si", 0.6667, 0.6667, 0.1733], ["Si", 0.8333, 0.0, 0.1733], ["Si", 0.6667, 0.1667, 0.1733], ["Si", 0.8333, 0.5, 0.1733], ["Si", 0.0, 0.8333, 0.1733], ["Si", 0.0, 0.3333, 0.1733], ["C", 1.0, 0.5, 0.1876], ["C", 0.1667, 0.8333, 0.1876], ["C", 0.0, 0.0, 0.1876], ["C", 0.1667, 0.3333, 0.1876], ["C", 0.3333, 0.6667, 0.1876], ["C", 0.3333, 0.1667, 0.1876], ["C", 0.5, 0.5, 0.1876], ["C", 0.6667, 0.8333, 0.1876], ["C", 0.5, 1.0, 0.1876], ["C", 0.6667, 0.3333, 0.1876], ["C", 0.8333, 0.6667, 0.1876], ["C", 0.8333, 0.1667, 0.1876], ["Si", 1.0, 0.5, 0.2311], ["Si", 0.1667, 0.8333, 0.2311], ["Si", 0.0, 0.0, 0.2311], ["Si", 0.1667, 0.3333, 0.2311], ["Si", 0.3333, 0.6667, 0.2311], ["Si", 0.3333, 0.1667, 0.2311], ["Si", 0.5, 0.5, 0.2311], ["Si", 0.6667, 0.8333, 0.2311], ["Si", 0.5, 1.0, 0.2311], ["Si", 0.6667, 0.3333, 0.2311], ["Si", 0.8333, 0.6667, 0.2311], ["Si", 0.8333, 0.1667, 0.2311], ["C", 0.1667, 0.6667, 0.2455], ["C", 0.3333, 0.0, 0.2455], ["C", 0.1667, 0.1667, 0.2455], ["C", 0.3333, 0.5, 0.2455], ["C", 0.5, 0.8333, 0.2455], ["C", 0.5, 0.3333, 0.2455], ["C", 0.6667, 0.6667, 0.2455], ["C", 0.8333, 0.0, 0.2455], ["C", 0.6667, 0.1667, 0.2455], ["C", 0.8333, 0.5, 0.2455], ["C", 0.0, 0.8333, 0.2455], ["C", 0.0, 0.3333, 0.2455], ["H", 0.1667, 0.6667, 0.2701], ["H", 0.3333, 0.0, 0.2701], ["H", 0.1667, 0.1667, 0.2701], ["H", 0.3333, 0.5, 0.2701], ["H", 0.5, 0.8333, 0.2701], ["H", 0.5, 0.3333, 0.2701], ["H", 0.6667, 0.6667, 0.2701], ["H", 0.8333, 0.0, 0.2701], ["H", 0.6667, 0.1667, 0.2701], ["H", 0.8333, 0.5, 0.2701], ["H", 0.0, 0.8333, 0.2701], ["H", 0.0, 0.3333, 0.2701], ["O", 0.9932, 0.4109, 0.7234], ["Hf", 0.1382, 0.9743, 0.9291], ["O", 0.3174, 0.6536, 0.6679], ["O", 0.5259, 0.8474, 0.9122], ["O", 0.6752, 0.8278, 0.9643], ["O", 0.4887, 0.0808, 0.7805], ["O", 0.6608, 0.1964, 0.7214], ["O", 0.8279, 0.8663, 0.8509], ["O", 0.3601, 0.6847, 0.9609], ["O", 0.1224, 0.7173, 0.7182], ["O", 0.232, 0.7072, 0.8967], ["O", 0.9827, 0.4996, 0.9613], ["Hf", 0.3288, 0.3378, 0.9302], ["O", 0.3356, 0.0065, 0.9158], ["O", 0.548, 0.3481, 0.7783], ["O", 0.1684, 0.324, 0.9618], ["O", 0.3842, 0.449, 0.8291], ["O", 0.3454, 0.6999, 0.7376], ["Hf", 0.1728, 0.3647, 0.8185], ["Hf", 0.202, 0.5778, 0.706], ["O", 0.5073, 0.3758, 0.7172], ["Hf", 0.5473, 0.6892, 0.9348], ["O", 0.0329, 0.1985, 0.8397], ["Hf", 0.3108, 0.3128, 0.6965], ["Hf", 0.9708, 0.5079, 0.813], ["O", 0.9841, 0.6767, 0.8417], ["Hf", 0.0304, 0.2841, 0.7509], ["O", 0.143, 0.1608, 0.9152], ["O", 0.8197, 0.5283, 0.9025], ["Ga", 0.5038, 0.5744, 0.8665], ["Hf", 0.899, 0.0166, 0.8188], ["O", 0.0705, 0.426, 0.7868], ["Hf", 0.8526, 0.9206, 0.6995], ["O", 0.18, 0.3306, 0.6658], ["O", 0.4009, 0.9742, 0.7249], ["O", 0.2914, 0.9057, 0.8462], ["O", 0.6561, 0.5616, 0.8469], ["O", 0.0012, 0.4944, 0.6666], ["O", 0.6801, 0.3645, 0.6662], ["O", 0.1912, 0.9088, 0.77], ["O", 0.8424, 0.0487, 0.9047], ["O", 0.9864, 0.1043, 0.7279], ["O", 0.8059, 0.499, 0.7178], ["Hf", 0.9403, 0.683, 0.7385], ["O", 0.4949, 0.0149, 0.9617], ["O", 0.0033, 0.9982, 0.9622], ["Hf", 0.2885, 0.718, 0.854], ["O", 0.6812, 0.9285, 0.7232], ["Ga", 0.489, 0.1722, 0.9401], ["Hf", 0.1375, 0.8502, 0.8167], ["O", 0.4835, 0.4837, 0.6669], ["O", 0.1669, 0.8357, 0.6636], ["O", 0.8231, 0.1756, 0.668], ["O", 0.7618, 0.7181, 0.7219], ["O", 0.6648, 0.3285, 0.9614], ["O", 0.3128, 0.1458, 0.6687], ["O", 0.4753, 0.2985, 0.9142], ["O", 0.2761, 0.1399, 0.7295], ["Hf", 0.0934, 0.0326, 0.762], ["O", 0.0285, 0.8942, 0.7215], ["O", 0.0062, 0.8428, 0.8997], ["O", 0.5656, 0.8972, 0.7826], ["O", 0.3273, 0.1678, 0.9632], ["O", 0.4832, 0.7328, 0.8547], ["O", 0.8702, 0.9095, 0.7749], ["Hf", 0.8475, 0.6849, 0.8763], ["O", 0.2296, 0.4063, 0.7245], ["O", 0.6747, 0.7149, 0.8973], ["O", 0.6913, 0.8411, 0.6672], ["Ga", 0.5768, 0.0037, 0.7047], ["O", 0.8507, 0.1672, 0.9621], ["Hf", 0.494, 0.2086, 0.7444], ["Hf", 0.5659, 0.5013, 0.8045], ["O", 0.4847, 0.5028, 0.9619], ["O", 0.9985, 0.9983, 0.666], ["Ga", 0.6742, 0.8331, 0.7613], ["Hf", 0.3406, 0.8293, 0.9308], ["Hf", 0.8304, 0.3422, 0.6926], ["O", 0.0818, 0.0009, 0.8106], ["O", 0.8158, 0.6485, 0.9623], ["Hf", 0.6698, 0.5433, 0.6932], ["O", 0.5991, 0.6524, 0.7776], ["O", 0.4961, 0.9982, 0.6678], ["O", 0.7824, 0.334, 0.8151], ["O", 0.1747, 0.8389, 0.9609], ["Ga", 0.9662, 0.1315, 0.9372], ["Hf", 0.676, 0.1227, 0.8027], ["Hf", 0.2219, 0.9445, 0.7005], ["O", 0.9421, 0.6304, 0.7816], ["Ga", 0.8292, 0.5016, 0.9428], ["O", 0.85, 0.1459, 0.7822], ["Hf", 0.6963, 0.9135, 0.8784], ["Hf", 0.3647, 0.8475, 0.7673], ["O", 0.2332, 0.7259, 0.8029], ["O", 0.1348, 0.5092, 0.8426], ["O", 0.8302, 0.6709, 0.6648], ["O", 0.7143, 0.032, 0.8389], ["O", 0.1581, 0.2378, 0.7791], ["O", 0.3959, 0.5114, 0.9023]]}, "definitions": "The barrier for holes is the channel's valence edge less the insulator's, and that for electrons is the insulator's conduction edge less the channel's. By our own rule, the glass's valence edge passes over one filled level for every 20 anions, which in oxides usually puts it 0.2 to 0.7 eV under the highest, and with nitrogen can put it further. Its conduction edge passes over up to as many empty levels that are spread over fewer than ten atoms.", "run_times": ["r²SCAN and HSE06 on the channel's crystal (8 atoms): 8 s on 16 vCPUs (Intel Xeon).", "melt, quench and vibrations of the glass with PET-MAD, 6 runs (116 atoms): 2,748 to 3,529 s each on 4 vCPUs (AMD EPYC).", "r²SCAN relaxation of the glass in the DFT code, 6 runs (116 atoms): 183 to 1,103 s each on 16 vCPUs (AMD EPYC).", "levels of the glass in the DFT code, once with HSE06 and twice with dielectric-dependent PBE0, 6 runs (116 atoms): 951 to 1,694 s each on 16 vCPUs (AMD EPYC).", "melt and quench of the insulator on the channel with PET-MAD, 10 runs (267 atoms): 1,238 to 2,472 s each on 16 vCPUs (AMD EPYC).", "r²SCAN relaxation of the stack in the DFT code, 10 runs (363 atoms): 192 to 507 s each on 16 vCPUs (AMD EPYC)."]}